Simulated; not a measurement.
{"formula": "La2Co3Al9", "space_group": "C2/c", "property": "plasma frequency and Fermi velocity", "method": {"name": "r²SCAN", "program": "The DFT code and BoltzTraP2 26.3.1", "known_error": "In our tests on 28 metals, its plasma frequencies missed the measured ones by 13% in the median and were mostly too high, most of all in the magnets Fe and FeSn, at 1.7 and 2.6 times the measured."}, "notes": ["BoltzTraP2 interpolated the bands from 2613 irreducible k-points. The sums over the Fermi surface are at 300 K, without spin–orbit coupling. The plasma frequency is Drude's, unscreened. All electrons are taken to have one mean free path λ, which isn't calculated. Correlations that make electrons heavier are left out.", "The remaining notes are on the crystal's structure and ground state.", "r²SCAN puts the magnetic metals Cr, Fe and Co too low in energy beside many of their compounds, so one that has been made can seem unstable, most of all where that element is among its competing phases."], "structure": {"cell": {"a": 13.076, "b": 7.459, "c": 10.505, "beta": 114.8}, "sites": [["La", "8f", 0.1694, 0.0833, 0.2489], ["Co", "4c", 0.25, 0.25, 0], ["Co", "8f", 0.0851, 0.2455, 0.5015], ["Al", "4e", 0, 0.3703, 0.25], ["Al", "8f", 0.0611, 0.0848, 0.9307], ["Al", "8f", 0.0947, 0.4154, 0.0367], ["Al", "8f", 0.1024, 0.3171, 0.7467], ["Al", "8f", 0.225, 0.4186, 0.4352]], "relaxed_in": "r²SCAN", "starting_structure": "a calculated one from the Alexandria database"}, "values": {"plasma_frequency_eV": 2.51, "rms_fermi_velocity_1e5_m_per_s": 2.85, "resistivity_times_mean_free_path_1e-16_ohm_m2": 24.3, "lowest_plasma_frequency_eV": 1.69, "highest_plasma_frequency_eV": 2.99, "resistivity_times_mean_free_path_along_best_axis_1e-16_ohm_m2": 18.0, "resistivity_times_mean_free_path_along_worst_axis_1e-16_ohm_m2": 45.4}, "ground_state": {"method": "r²SCAN", "program": "dft", "energy_above_hull_meV_per_atom": 70, "magnetic_order": "none"}, "notes_on_the_results": {"notes": ["The plasma frequency is 2.99 eV along b, 2.67 at 3° from a and 1.69 at 3° from the normal to the ab plane, with a root mean square of 2.51. On their own k-mesh, these sums have 0.50 states per eV and atom at the Fermi level.", "The resistivity times λ is 18.0 × 10⁻¹⁶ Ω m² along b, 21.7 at 3° from a and 45.4 at 3° from the normal to the ab plane, with a harmonic mean of 24.3."]}, "run_times": {"this_property": ["r²SCAN single point with band energies, 13 runs (28 atoms, 108 k-points): from 18 s (bands at 60 k-points) to 2.0 min (bands at 320 k-points) on 16 vCPUs, summing to 13 min.", "BoltzTraP2, band interpolation and Boltzmann transport, 5 runs (28 atoms, 8 bands): from 3 s (60 irreducible k-points) to 46 s (2,613 irreducible k-points) on 4 vCPUs (AMD EPYC), summing to 64 s.", "Together these used 3.6 vCPU-hours."]}}